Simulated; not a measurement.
{"formula": "Sr6Ca5Mg", "space_group": "Immm", "property": "Bader charges", "method": {"name": "r²SCAN, with Bader's analysis of the density", "program": "our DFT code", "known_error": "In our tests on over 100 crystals, our DFT code's and VASP's mean charges of an element differed by 0.01 e in the median, and by about 0.3 e at most, in perchlorates, where our DFT code's match a calculation with all the electrons."}, "notes": ["Sites are numbered by element in the order of the structure's list, and are given only where an element's atoms differ by 0.05 e or more.", "A Bader charge is not an oxidation state: in a salt it's usually smaller, and in an alloy it also counts how the atoms share the space.", "Our own script averages the atoms' charges, and gives any maximum of the density on a bond between two like atoms of a non-metal or metalloid to those atoms.", "Electrons between the atoms, as in an electride, count as an atom's unless the density has a maximum there."], "caution": "The crystal's structure or ground state is in some doubt; see the notes after the results.", "structure": {"cell": {"a": 6.111, "b": 10.67, "c": 17.473}, "sites": [["Sr", "4g", 0, 0.2927, 0], ["Sr", "8l", 0, 0.2269, 0.3398], ["Ca", "2b", 0, 0.5, 0.5], ["Ca", "4i", 0, 0, 0.1513], ["Ca", "4j", 0.5, 0, 0.312], ["Mg", "2c", 0.5, 0.5, 0]], "relaxed_in": "r²SCAN", "starting_structure": "a calculated one from the Alexandria database"}, "values": {"mean_charges_e": {"Sr": 0.88, "Ca": -0.64, "Mg": -2.05}, "charges_of_unlike_sites_e": {"Ca1": -0.94, "Ca2": -0.22, "Ca3": -0.93}, "mean_basin_volumes_Å3": {"Sr": 33.2, "Ca": 60.1, "Mg": 69.9}}, "ground_state": {"method": "r²SCAN", "program": "our DFT code", "energy_above_hull_meV_per_atom": 50, "magnetic_order": "ferromagnetic", "kind_of_order_is_decided_in_this_method": false}, "notes_on_the_results": {"notes": ["The remaining notes are on the crystal's structure and ground state.", "The crystal's relaxation moved far from the starting structure.", "The crystal's relaxation began in space group C2/m with 12 atoms in the primitive cell, and ended within 0.03 Å of the higher symmetry of space group Immm.", "The magnetic order is undecided, since the lowest states are too close to rank with confidence. DFT often gives a metal weak moments that the real one lacks, so this one's may not be real."]}, "run_times": {"this_property": ["Our DFT code, r²SCAN single point with Bader charges, 2 runs (12 atoms, 192 k-points, spin-polarised): 1.9 to 3.3 min each on 16 vCPUs (AMD EPYC)."]}}